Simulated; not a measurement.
{"formula": "Cs2NdSmSe4", "space_group": "P2/m", "property": "relaxed structure and formation energy", "method": {"name": "r²SCAN+rVV10", "program": "our DFT code"}, "notes": ["A learned potential took the relaxation's first steps, and DFT finished it. No distortion of lower symmetry was looked for, except any that an order of spins or orbitals brings, so the crystal may be unstable against one.", "The hull is built from a list of measured and predicted phases of these elements, in the same method. Most of those were relaxed by a learned potential and then loosely by DFT, which in a few left the potential's cell as it was.", "A label such as Cs1 counts that element's sites, in the structure's order.", "The formation energy is relative to bcc Cs, double hcp Nd, rhombohedral Sm and trigonal Se.", "Our list of phases has no other structure of this formula, so none was compared.", "Nd and Sm are calculated as trivalent, with their 4f electrons held in the core, so those moments and levels are left out. Their PAW files are pslibrary's, regenerated with an added f projector that was set by agreement with VASP.", "Holding 4f in the core leaves false steps in formation energy from one lanthanide to the next. The energy above the hull mostly cancels these steps. A frozen 4f shell overstates the lanthanides' contraction. In our r²SCAN tests against measured cells, insulators' volumes were typically 2% too large with Pr or Nd and 1 to 2% too small with Dy to Tm, against 0.5% too large with Y, La or Lu. Sm's empty 4f level may really lie below the conduction band, and narrow the gap.", "The gap in r²SCAN+rVV10 is usually too narrow, unless a real 4f level lies inside it."], "structure": {"cell": {"a": 7.482, "b": 4.322, "c": 8.703, "beta": 106.64}, "sites": [["Cs", "1a", 0, 0, 0], ["Cs", "1e", 0.5, 0.5, 0], ["Nd", "1f", 0, 0.5, 0.5], ["Sm", "1g", 0.5, 0, 0.5], ["Se", "2m", 0.2335, 0, 0.6919], ["Se", "2n", 0.2728, 0.5, 0.3094]], "relaxed_in": "r²SCAN+rVV10", "before_relaxation": {"source": "a calculated one from the Alexandria database", "space_group": "P2/m", "cell": {"a": 7.584, "b": 4.378, "c": 8.776, "beta": 106.71}, "sites": [["Cs", "1a", 0, 0, 0], ["Cs", "1e", 0.5, 0.5, 0], ["Nd", "1f", 0, 0.5, 0.5], ["Sm", "1g", 0.5, 0, 0.5], ["Se", "2m", 0.2326, 0, 0.6902], ["Se", "2n", 0.273, 0.5, 0.3109]]}}, "values": {"formation_energy_eV_per_atom": -2.034, "energy_above_hull_meV_per_atom": 2, "band_gap_eV": 2.07, "gap_is_direct": true, "least_direct_gap_eV": 2.07, "density_g_per_cm3": 5.4, "volume_Å3_per_atom": 33.7, "magnetic_order_without_4f_moments": "none", "dimensions_of_bonding": 3, "is_polar": false, "nearest_neighbours_Å": {"Sm–Se": 2.94, "Nd–Se": 2.97, "Cs–Se": 3.57}, "neighbours": {"Cs1": "6 Se at 3.60 Å", "Cs2": "6 Se at 3.57 Å", "Nd": "6 Se (4 at 2.97 and 2 at 2.98 Å) [NdSe₆ octahedron, angles 86 to 94°]", "Sm": "6 Se (2 at 2.94 and 4 at 2.95 Å) [SmSe₆ octahedron, angles 86 to 94°]", "Se1": "1 Sm at 2.94 Å, 2 Nd at 2.97 Å and 3 Cs (2 at 3.57 and 1 at 3.60 Å)", "Se2": "2 Sm at 2.95 Å, 1 Nd at 2.98 Å and 3 Cs (1 at 3.57 and 2 at 3.60 Å)"}, "lowest_mixture_of_other_formulas": [{"formula": "CsNdSe2", "space_group": "P6_3/mmc", "share_of_atoms": 0.5, "formation_energy_eV_per_atom": -2.032, "structure_is_by_analogy": true}, {"formula": "CsSmSe2", "space_group": "R-3m", "share_of_atoms": 0.5, "formation_energy_eV_per_atom": -2.04, "structure_is_by_analogy": true}], "energy_above_that_mixture_meV_per_atom": 2}, "notes_on_the_results": {"notes": ["Through its 6 Se, Nd shares edges with 2 Nd and 4 Sm. Through its 6 Se, Sm shares edges with 4 Nd and 2 Sm. That count leaves out Cs.", "No moments survive from a start with parallel spins.", "The band gap is direct, at Γ. The conduction bands are as low at the zone-boundary point k = (0.5, 0.5, −0.5), to within 0.01 eV. Here k is in the reciprocal axes of the conventional cell."], "on_the_method": {"known_error": "On compounds with a large volume per atom in our tests, it missed measured formation enthalpies by 0.06 eV per atom and volumes by 1.7% on average. Its competing phases and elements may have used any of our builds. Put on one zero, their energies agreed within 0.13 meV per atom in nine of ten, but about one magnetic run in fifty ended in another state."}}, "run_times": {"relaxation_and_ground_state": ["The learned potential PET-OMat, first guess at the structure, which DFT may not use (8 atoms): 10 s on 4 vCPUs (AMD EPYC).", "Our DFT code, r²SCAN+rVV10 single point, 2 runs (8 atoms): 21 s (36 k-points, spin-polarised) and 26 s (144 k-points) on 4 vCPUs (Intel Xeon).", "Our DFT code, r²SCAN+rVV10 relaxation (8 atoms, 36 k-points, 4 steps): 20 s on 4 vCPUs (Intel Xeon).", "Our DFT code, r²SCAN+rVV10 single point with band energies (8 atoms, 36 k-points, bands at 96 k-points): 10 s on 16 vCPUs (Intel Xeon).", "Our DFT code, r²SCAN+rVV10 single point with band energies (8 atoms, 36 k-points, bands at 21 k-points): 15 s on 4 vCPUs (Intel Xeon).", "Together these used 8.8 vCPU-minutes."]}}